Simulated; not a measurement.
{"formula": "Ba4Bi2O", "space_group": "I4mm", "property": "lattice thermal conductivity", "of": {"temperature_K": 300}, "method": {"name": "the phonons' Boltzmann equation with three-phonon, four-phonon and isotope scattering, and wave-like tunnelling between branches, on forces from r²SCAN+rVV10", "program": "The DFT code, phono3py 4.13 and FourPhonon 1.3, with our own scripts for the force constants", "known_error": "In our test of r²SCAN near 300 K on 44 crystals that are bonded in three dimensions, it lay typically 13% above single crystals' measured values and 50% above polycrystals', and one in ten was off by a factor of 2."}, "notes": ["The crystal is taken as perfectly ordered, and any mixing of its elements on one kind of site, as in a solid solution, would usually lower the conductivity, and greatly if their masses differ widely.", "The conductivity is a mean over directions, for the perfect lattice as it is at 0 K, whether or not that survives to this temperature.", "The force constants were fitted to the forces in 148 randomly displaced supercells, with Born charges found by perturbation theory with r²SCAN.", "The strongest bonds set the cubic forces' share, which says little of a loosely held atom.", "The carriers' medians are weighted by the heat that each mode carries, and that of the free path needn't be the product of the other two. These medians follow whichever modes still carry the heat, so more scattering can raise them.", "The carriers' speed along a direction is only its part that way, and the figures that name no direction are of the mean.", "Branches are counted from the lowest at each wavevector.", "The phonons' mesh has 1,350 wavevectors, and a listed mode's share of the heat is that of all its equivalent wavevectors together. The modes nearest Γ also stand for the longer waves that the mesh misses, so their shares, and those of the lowest frequencies, depend on the mesh.", "Tunnelling between branches is in the conductivity, and is left out of the shares of the heat and of the medians.", "The grains' walls are taken to scatter every phonon. The values by axis within one grain have the bulk crystal's tunnelling.", "An element's sites are numbered in the order in which the structure lists them.", "Wavevectors q are in the reciprocal axes of the conventional cell.", "The vibrations are calculated without spin–orbit coupling, which can shift them with such heavy atoms.", "The remaining notes are on the crystal's structure and ground state.", "The ground state's two gaps alone don't show whether spin–orbit coupling has inverted the bands.", "Without spin–orbit coupling, the gap in r²SCAN+rVV10 of a compound of Pb, Bi or Po can be far wider than the real one, as it is in PbTe and Bi₂Te₃.", "With spin–orbit coupling a gap in r²SCAN+rVV10 is usually too narrow, unless the bands are inverted, so it needn't be nearer the real one than the gap without."], "values": {"conductivity_W_per_m_K": 1.3, "conductivity_by_axis_W_per_m_K": {"a": 1.6, "b": 1.6, "c": 0.79}, "isotopically_pure_conductivity_W_per_m_K": 1.3, "conductivity_in_100_nm_grains_W_per_m_K": 1.1, "conductivity_by_axis_within_one_100_nm_grain_W_per_m_K": {"a": 1.3, "b": 1.3, "c": 0.54}, "frequency_below_which_heat_is_carried_in_100_nm_grains_cm-1": {"50%": 41, "90%": 115}, "percent_of_heat_by_the_lowest_three_branches_in_100_nm_grains": 58, "lattice_thermal_diffusivity_mm2_per_s": 1.2, "isochoric_heat_capacity_MJ_per_m3_K": 1.09, "heat_carriers": {"median_free_path_nm": 15, "median_speed_km_per_s": 1.5, "median_lifetime_ps": 10.0, "percent_of_heat_capacity_that_carries_half_the_heat": 2.3}, "heat_carriers_along_the_best_direction": {"median_speed_km_per_s": 1.2, "median_lifetime_ps": 9.2, "percent_of_heat_capacity_that_carries_half_the_heat": 1.8}, "heat_carriers_along_the_worst_direction": {"median_speed_km_per_s": 1.1, "median_lifetime_ps": 20, "percent_of_heat_capacity_that_carries_half_the_heat": 0.28}, "frequency_below_which_heat_is_carried_cm-1": {"50%": 34, "90%": 94}, "percent_of_heat_by_frequency_cm-1": {"0 to 25": 35, "25 to 50": 34, "50 to 75": 15, "75 to 100": 7, "100 to 125": 2, "125 to 150": 2, "150 to 175": 0, "175 to 200": 0, "200 to 225": 1, "over 225": 4}, "percent_of_heat_by_branch": {"1": 25, "2": 20, "3": 21, "4": 2, "5": 4, "6": 2, "7 to 21": 25}, "modes_that_carry_the_most_heat": [{"branch": 1, "at": "q = (1/15, 0, 0)", "equivalent_wavevectors": 4, "frequency_cm-1": 7, "speed_km_per_s": 1.7, "lifetime_ps": 200, "percent_of_heat": 3.3}, {"branch": 3, "at": "q = (1/15, 0, 1/3)", "equivalent_wavevectors": 8, "frequency_cm-1": 21, "speed_km_per_s": 2.7, "lifetime_ps": 26, "percent_of_heat": 2.7}, {"branch": 3, "at": "q = (1/15, 0, 0)", "equivalent_wavevectors": 4, "frequency_cm-1": 13, "speed_km_per_s": 3.1, "lifetime_ps": 41, "percent_of_heat": 2.4}, {"branch": 3, "at": "q = (1/15, 1/15, 1/3)", "equivalent_wavevectors": 8, "frequency_cm-1": 25, "speed_km_per_s": 2.8, "lifetime_ps": 21, "percent_of_heat": 1.8}, {"branch": 2, "at": "q = (1/15, 0, 1/3)", "equivalent_wavevectors": 8, "frequency_cm-1": 13, "speed_km_per_s": 1.8, "lifetime_ps": 40, "percent_of_heat": 1.6}, {"branch": 3, "at": "q = (2/15, 1/15, 1/3)", "equivalent_wavevectors": 16, "frequency_cm-1": 33, "speed_km_per_s": 2.6, "lifetime_ps": 13, "percent_of_heat": 1.6}, {"branch": 1, "at": "q = (1/15, 0, 1/3)", "equivalent_wavevectors": 8, "frequency_cm-1": 13, "speed_km_per_s": 1.7, "lifetime_ps": 40, "percent_of_heat": 1.6}, {"branch": 3, "at": "q = (0, 0, 1/3)", "equivalent_wavevectors": 2, "frequency_cm-1": 17, "speed_km_per_s": 2.9, "lifetime_ps": 41, "percent_of_heat": 1.5}], "heat_capacity_weighted_anharmonic_linewidth_percent_of_frequency": 3.4, "cubic_forces_at_classical_thermal_displacements_percent_of_harmonic": 19, "four_phonon_percent_of_heat_carrying_phonons_scattering": 12, "tunnelling_percent_of_conductivity": 7}, "structure": {"cell": {"a": 5.26, "c": 18.766}, "sites": [["Ba", "2a", 0, 0, 0], ["Ba", "2a", 0, 0, 0.3436], ["Ba", "4b", 0, 0.5, 0.1632], ["Bi", "2a", 0, 0, 0.5276], ["Bi", "2a", 0, 0, 0.8023], ["O", "2a", 0, 0, 0.144]], "relaxed_in": "r²SCAN+rVV10", "starting_structure": "a calculated one from the Materials Project"}, "ground_state": {"method": "r²SCAN+rVV10", "program": "dft", "energy_above_hull_meV_per_atom": 0, "magnetic_order": "none"}, "notes_on_the_results": {"notes": ["The conductivity would be 17% higher without four-phonon scattering, and unchanged in the relaxation-time approximation.", "Our own correction for the longest sound waves, which phono3py's mesh samples poorly, gives 9% of the conductivity.", "Tunnelling isn't calculated again for the mean values without four-phonon scattering, with one isotope of each element and in grains, but is held at 0.10 W/(m K).", "By the fitted force constants, the lowest optical mode at Γ is 45 cm⁻¹, moving the atoms mostly perpendicular to c, with 63% of its kinetic energy on Bi (35% on Bi2 and 28% on Bi1) and 37% on Ba (24% on Ba2); and the lowest mode of the waves that double the cell, at the zone-boundary point q = (0, 0, 1), is 21 cm⁻¹, moving the atoms mostly perpendicular to c, with 49% of its kinetic energy on Ba (35% on Ba3 and 10% on Ba1) and 49% on Bi (26% on Bi1 and 22% on Bi2). Under 40 cm⁻¹ the fit can be off by tens of cm⁻¹, and can hide a weak instability.", "A separate calculation of its harmonic spectrum, by frozen waves, found no imaginary mode at its own wavevectors."]}, "run_times": {"this_property": ["Drawing of randomly displaced supercells: 1 s on 4 vCPUs (Intel Xeon).", "r²SCAN+rVV10 single point, 148 runs: from 7 s (28 atoms, 2×2×2 k-mesh) to 29 s (28 atoms, 12 k-points) on 16 vCPUs, summing to 31 min.", "r²SCAN+rVV10 single point, 4 runs (21 atoms, 8 k-points): 16 to 26 s each on 4 vCPUs (AMD EPYC), summing to 92 s.", "r²SCAN DFPT permittivity and Born charges with their ground state (7 atoms, 100 k-points, 600-point k-mesh for the density and further k-points of its own for the field's response): 94 s on 4 vCPUs (AMD EPYC 9R45).", "phono3py and FourPhonon, phonon Boltzmann transport with three-phonon scattering and randomly sampled four-phonon processes, after a fit of force constants to given forces (7 atoms, 1,350 three-phonon q-points): 2.6 min on 16 vCPUs (AMD EPYC).", "Together these used 9.1 vCPU-hours."]}}